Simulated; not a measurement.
{"formula": "Au2GaAlSe4", "space_group": "I-4", "property": "electric field gradients and quadrupole couplings", "method": {"name": "r²SCAN+rVV10", "program": "dft", "known_error": "These runs use's own PAW data, which differ from the ground state's."}, "notes": ["The gradients are for atoms at rest. Vzz is the tensor's principal value of largest size. A coupling is the size of eQVzz/h, for the isotope's tabulated quadrupole moment Q (Stone, IAEA, INDC(NDS)-0833, 2021). A site's number counts its element's sites in the structure's order.", "Spin–orbit coupling is left out, which can move the gradients at and beside Au. In our tests it moved some heavy elements' by next to nothing, and Bi's in Bi₂Se₃ by over half.", "The remaining notes are on the crystal's structure and ground state.", "The ground state's two gaps alone don't show whether spin–orbit coupling has inverted the bands."], "caution": "Some of these results are doubtful; see the notes after them.", "values": {"sites": {"Au1": {"Vzz_1e21_V_per_m2": 6.94, "asymmetry": 0.0, "Vzz_axis": "along c", "isotope": "197Au", "quadrupole_coupling_size_MHz": 91.8, "highest_NQR_line_MHz": 45.9}, "Au2": {"Vzz_1e21_V_per_m2": 7.28, "asymmetry": 0.0, "Vzz_axis": "along c", "isotope": "197Au", "quadrupole_coupling_size_MHz": 96.3, "highest_NQR_line_MHz": 48.2}, "Ga": {"Vzz_1e21_V_per_m2": -0.6, "asymmetry": 0.0, "isotope": "69Ga", "quadrupole_coupling_size_MHz": 2.48, "highest_NQR_line_MHz": 1.24}, "Al": {"Vzz_1e21_V_per_m2": -0.17, "asymmetry": 0.0, "isotope": "27Al", "quadrupole_coupling_size_MHz": 0.604, "highest_NQR_line_MHz": 0.181}, "Se": {"Vzz_1e21_V_per_m2": 10.6, "asymmetry": 0.8}}}, "structure": {"cell": {"a": 5.882, "c": 11.111}, "sites": [["Au", "2a", 0, 0, 0], ["Au", "2c", 0, 0.5, 0.25], ["Ga", "2b", 0, 0, 0.5], ["Al", "2d", 0, 0.5, 0.75], ["Se", "8g", 0.223, 0.2511, 0.6258]], "relaxed_in": "r²SCAN+rVV10", "starting_structure": "a calculated one from the Open Quantum Materials Database"}, "ground_state": {"method": "r²SCAN+rVV10", "program": "dft", "energy_above_hull_meV_per_atom": 112, "magnetic_order": "none"}, "notes_on_the_results": {"notes": ["By Löwdin's projections in the DFT code, Au1's d orbitals hold 9.82 electrons, and dxy + dx²−y² − (dxz + dyz)/2 − dz² is 0.00, with z along the axis of Vzz; Au2's d orbitals hold 9.82 electrons, and dxy + dx²−y² − (dxz + dyz)/2 − dz² is 0.00, with z along the axis of Vzz. These counts move charge from anions to cations, so they compare only between sites with like neighbours, and to about 0.03 electron. A positive imbalance makes Vzz more positive, but uneven p orbitals, which aren't counted, often outweigh it.", "The gradient at Au1 and Au2 is less sure than the known error says. Those of linear gold(I) were 11 to 38% too small, and those of square-planar gold(III) up to 1.9 mm/s off, most of all where the measured one is near zero.", "Where the asymmetry is near 1, Vzz's sign and axis say little.", "The remaining notes are on the crystal's structure and ground state.", "In r²SCAN+rVV10, a gap as narrow as this crystal's is often half the real one, or less."]}, "run_times": {"this_property": ["r²SCAN+rVV10 single point with electric field gradients (8 atoms, 200 k-points): 35 s on 4 vCPUs (Intel Xeon).", "r²SCAN+rVV10 single point (8 atoms, 200 k-points): 37 s on 4 vCPUs (AMD EPYC).", "Together these used 4.8 vCPU-minutes."]}}